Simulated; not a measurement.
{"formula": "Ba2CuTaO6", "space_group": "Fm-3m", "property": "electric field gradients and quadrupole couplings", "method": {"name": "r²SCAN", "program": "dft", "known_error": "In our tests on 74 crystals, none a known magnet or with a U, 83 quadrupole couplings lay typically 10% from the measured ones, but small ones can be far off, and in four salts with nearly degenerate d orbitals Fe's Mössbauer splittings were mostly 1.6 to 3 times too large."}, "notes": ["The gradients are for atoms at rest. Vzz is the tensor's principal value of largest size. A coupling is the size of eQVzz/h, for the isotope's tabulated quadrupole moment Q (Stone, IAEA, INDC(NDS)-0833, 2021).", "Spin–orbit coupling is left out, which can move the gradients at and beside Ta. In our tests it moved some heavy elements' by next to nothing, and Bi's in Bi₂Se₃ by over half.", "The gradients are those of the magnetic state, whose order, uneven filling of the orbitals or slight distortion can give a site a gradient or an asymmetry that the structure's symmetry forbids. Where it makes a site's atoms differ, the largest is given. An NQR line leaves out the hyperfine field of that order, which would split it.", "The remaining notes are on the crystal's structure and ground state.", "r²SCAN can choose the wrong magnetic order, or give one to a crystal that really has none."], "caution": "The crystal's structure or ground state is in some doubt; see the notes after the results.", "values": {"sites": {"Ba": {"Vzz_1e21_V_per_m2": 0.0}, "Cu": {"Vzz_1e21_V_per_m2": 0.038, "asymmetry": 0.0, "isotope": "63Cu", "quadrupole_coupling_size_MHz": 0.202, "highest_NQR_line_MHz": 0.101}, "Ta": {"Vzz_1e21_V_per_m2": -0.052, "asymmetry": 0.0, "isotope": "181Ta", "quadrupole_coupling_size_MHz": 4.0, "highest_NQR_line_MHz": 0.857}, "O": {"Vzz_1e21_V_per_m2": 7.84, "asymmetry": 0.0, "Vzz_axis": "along ⟨100⟩ (along its bonds to Cu and Ta)", "isotope": "17O", "quadrupole_coupling_size_MHz": 4.86, "highest_NQR_line_MHz": 1.46}}}, "structure": {"cell": {"a": 8.064}, "sites": [["Ba", "8c", 0.25, 0.25, 0.25], ["Cu", "4a", 0, 0, 0], ["Ta", "4b", 0.5, 0.5, 0.5], ["O", "24e", 0.253, 0, 0]], "relaxed_in": "r²SCAN", "starting_structure": "a calculated one from the Alexandria database"}, "ground_state": {"method": "r²SCAN", "program": "dft", "energy_above_hull_meV_per_atom": 36, "magnetic_order": "antiferromagnetic"}, "notes_on_the_results": {"notes": ["Among the atoms of O, Vzz lies along 3 different directions.", "By Löwdin's projections, O's p orbital along the axis of Vzz holds 1.55 electrons, and the two across it 1.71 each on average. These counts move charge from anions to cations, so they compare only between sites with like neighbours, and to about 0.03 electron. In our tests an imbalance of under 0.2 electron followed the gradient poorly.", "The remaining notes are on the crystal's structure and ground state.", "Without a U, the gap in r²SCAN of a compound with moments on an open d shell can be several times too narrow."]}, "run_times": {"this_property": ["r²SCAN single point with electric field gradients (20 atoms, 196 k-points, spin-polarised): 18 s on 16 vCPUs (AMD EPYC).", "r²SCAN single point (20 atoms, 196 k-points, spin-polarised): 22 s on 16 vCPUs (AMD EPYC).", "Together these used 11 vCPU-minutes."]}}